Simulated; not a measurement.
{"formula": "AgBrCl", "space_group": "Cm", "property": "orbital make-up of the electronic states", "method": {"name": "r²SCAN+rVV10, with Löwdin's projections of the states", "program": "our DFT code", "known_error": "In our tests on 61 crystals, our DFT code and VASP agreed within 0.05 eV on a centre and 1 point on a share nine times in ten, but another choice of orbitals often changes a share by 10 to 60% of itself, and typically moves a centre by 0.1 eV, or by 0.3 for an early metal's d and 0.7 for a metal's p."}, "notes": ["Our DFT code projects the states on free atoms' orbitals, made orthogonal by Löwdin's method, and our own script averages over energy, so counts and shares are approximate.", "A shell's centre is the mean energy of the middle 80% of its filled states, over all its element's atoms, and its marks are the means around their 10% and 90% points. Its count includes its share of the bonds, so a formally empty shell has one too.", "Energies are from the Fermi level, and states are counted down to −12 eV, or −17 for Br 4p and Cl 3p. A shell may have gaps between its marks, so its centre is a mean and needn't be a level. Weight in a distant band can pull a mark far out, and the centre too.", "Densities of states are of both spins, and are converged to about 5%, except beside narrow peaks and in dips. Those at the Fermi level are averaged over about 0.1 eV, so beside a steep edge they take in its tail.", "The rest of the states lies in shells that aren't named, such as most elements' outer s, or in no orbital, as between the atoms. Most metals' empty p shells aren't projected on, so their neighbours' counts and shares take in part of that weight.", "These states are calculated without spin–orbit coupling, which would split Br 4p.", "The remaining notes are on the crystal's structure and ground state.", "Without a U, r²SCAN+rVV10 can turn an insulating oxide or halide with moments into a metal.", "r²SCAN+rVV10 can give a metal moments that are too large, or that the real one lacks, and can choose the wrong order."], "structure": {"cell": {"a": 7.233, "b": 3.67, "c": 6.795, "beta": 121.96}, "sites": [["Ag", "2a", 0, 0, 0], ["Br", "2a", 0.512, 0, 0.2752], ["Cl", "2a", 0.502, 0, 0.7546]], "relaxed_in": "r²SCAN+rVV10", "starting_structure": "a calculated one from the Open Quantum Materials Database"}, "values": {"filled_shells": {"Ag 4d": {"electrons_per_atom": 9.6, "centre_eV": -3.57, "lower_mark_eV": -5.0, "upper_mark_eV": -1.7}, "Br 4p": {"electrons_per_atom": 5.3, "centre_eV": -2.5, "lower_mark_eV": -4.8, "upper_mark_eV": -0.8}, "Cl 3p": {"electrons_per_atom": 5.5, "centre_eV": -2.87, "lower_mark_eV": -5.0, "upper_mark_eV": -1.1}}, "states_at_the_fermi_level_per_eV_per_atom": 0.23, "mean_states_per_eV_per_atom_in_ranges_from_the_fermi_level": {"−1.5 to 0 eV": 0.74, "−0.3 to 0 eV": 0.23, "0 to 0.3 eV": 0.54, "0 to 1.5 eV": 0.22}, "shares_at_the_fermi_level_percent": {"Br 4p": 41, "Ag 4d": 30, "Cl 3p": 28, "the rest": 1}, "states_at_the_fermi_level_per_eV_per_atom_of_its_element": {"Ag 4d": 0.2, "Br 4p": 0.28, "Cl 3p": 0.19}}, "ground_state": {"method": "r²SCAN+rVV10", "program": "our DFT code", "energy_above_hull_meV_per_atom": 31, "magnetic_order": "antiferromagnetic"}, "notes_on_the_results": {"notes": ["Within 1.5 eV of the Fermi level the density of states, per eV and atom and averaged over about 0.1 eV, is highest (1.52) at −1.00 eV. It stays above half of that from −1.28 to −0.78 eV. Within 1.5 eV of the Fermi level it is lowest (0.000) at the upper end of that range."]}, "run_times": {"this_property": ["Our DFT code, r²SCAN+rVV10 single point with density of states (6 atoms, 500 k-points, 3,249-point k-mesh for the density of states, spin-polarised): 65 s on 16 vCPUs (Intel Xeon)."]}}